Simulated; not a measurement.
{"formula": "Sr2CuAsN", "space_group": "P2_1/m", "property": "Bader charges", "method": {"name": "r²SCAN, with Bader's analysis of the density", "program": "our DFT code", "known_error": "In our tests on over 100 crystals, our DFT code's and VASP's mean charges of an element differed by 0.01 e in the median, and by about 0.3 e at most, in perchlorates, where our DFT code's match a calculation with all the electrons."}, "notes": ["A Bader charge is not an oxidation state: in a salt it's usually smaller, and in an alloy it also counts how the atoms share the space.", "Our own script averages the atoms' charges, and gives any maximum of the density on a bond between two like atoms of a non-metal or metalloid to those atoms.", "Electrons between the atoms, as in an electride, count as an atom's unless the density has a maximum there."], "structure": {"cell": {"a": 6.835, "b": 3.847, "c": 8.824, "beta": 109.03}, "sites": [["Sr", "2e", 0.1981, 0.25, 0.3788], ["Sr", "2e", 0.2086, 0.25, 0.9684], ["Cu", "2e", 0.5335, 0.25, 0.7536], ["As", "2e", 0.6851, 0.25, 0.3017], ["N", "2e", 0.8207, 0.25, 0.8287]], "relaxed_in": "r²SCAN", "starting_structure": "a calculated one from the Alexandria database"}, "values": {"mean_charges_e": {"Sr": 1.43, "Cu": 0.09, "As": -1.25, "N": -1.7}, "mean_basin_volumes_Å3": {"Sr": 19.3, "Cu": 17.0, "As": 35.7, "N": 18.5}}, "ground_state": {"method": "r²SCAN", "program": "our DFT code", "energy_above_hull_meV_per_atom": 59, "magnetic_order": "none"}, "run_times": {"this_property": ["Our DFT code, r²SCAN single point with Bader charges (10 atoms, 384 k-points): 16 s on 16 vCPUs (AMD EPYC)."]}}